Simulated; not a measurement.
{"formula": "NaZn3(CO3)4", "space_group": "R32", "property": "electric field gradients and quadrupole couplings", "method": {"name": "r²SCAN", "program": "dft", "known_error": "In our tests on 74 crystals, none a known magnet or with a U, 83 quadrupole couplings lay typically 10% from the measured ones, but small ones can be far off, and in four salts with nearly degenerate d orbitals Fe's Mössbauer splittings were mostly 1.6 to 3 times too large."}, "notes": ["The gradients are for atoms at rest. Vzz is the tensor's principal value of largest size. A coupling is the size of eQVzz/h, for the isotope's tabulated quadrupole moment Q (Stone, IAEA, INDC(NDS)-0833, 2021). A site's number counts its element's sites in the structure's order.", "The gradients are those of the magnetic state, whose order, uneven filling of the orbitals or slight distortion can give a site a gradient or an asymmetry that the structure's symmetry forbids. Where it makes a site's atoms differ, the largest is given. An NQR line leaves out the hyperfine field of that order, which would split it.", "The remaining notes are on the crystal's structure and ground state.", "Without a U, r²SCAN can turn an insulating oxide or halide with moments into a metal.", "r²SCAN can give a metal moments that are too large, or that the real one lacks, and can choose the wrong order."], "caution": "Some of these results are doubtful; see the notes after them.", "values": {"sites": {"Na": {"Vzz_1e21_V_per_m2": -0.69, "asymmetry": 0.0, "Vzz_axis": "along c", "isotope": "23Na", "quadrupole_coupling_size_MHz": 1.74, "highest_NQR_line_MHz": 0.87}, "Zn": {"Vzz_1e21_V_per_m2": 1.0, "asymmetry": 0.73, "isotope": "67Zn", "quadrupole_coupling_size_MHz": 2.94, "highest_NQR_line_MHz": 0.814}, "C1": {"Vzz_1e21_V_per_m2": 2.91, "asymmetry": 0.0}, "C2": {"Vzz_1e21_V_per_m2": 2.9, "asymmetry": 0.11}, "O1": {"Vzz_1e21_V_per_m2": 11.1, "asymmetry": 0.61, "isotope": "17O", "quadrupole_coupling_size_MHz": 6.89, "highest_NQR_line_MHz": 1.94}, "O2": {"Vzz_1e21_V_per_m2": 11.6, "asymmetry": 0.87, "isotope": "17O", "quadrupole_coupling_size_MHz": 7.17, "highest_NQR_line_MHz": 1.94}, "O3": {"Vzz_1e21_V_per_m2": 11.7, "asymmetry": 0.67, "isotope": "17O", "quadrupole_coupling_size_MHz": 7.22, "highest_NQR_line_MHz": 2.02}}}, "structure": {"cell": {"a": 9.498, "c": 7.813}, "sites": [["Na", "3a", 0, 0, 0], ["Zn", "9d", 0.5371, 0, 0], ["C", "3b", 0, 0, 0.5], ["C", "9e", 0.4589, 0, 0.5], ["O", "9e", 0.5949, 0, 0.5], ["O", "9e", 0.8652, 0, 0.5], ["O", "18f", 0.0052, 0.2035, 0.188]], "relaxed_in": "r²SCAN", "starting_structure": "a calculated one from the Alexandria database"}, "ground_state": {"method": "r²SCAN", "program": "dft", "energy_above_hull_meV_per_atom": 40, "magnetic_order": "ferromagnetic", "kind_of_order_is_decided_in_this_method": false}, "notes_on_the_results": {"notes": ["At Zn, C1, C2, O1, O2 and O3, a coarser mesh of k-points may change the gradient by up to a quarter, or by 0.04 × 10²¹ V/m² where it is small.", "Where the asymmetry is near 1, Vzz's sign and axis say little.", "The remaining notes are on the crystal's structure and ground state.", "The magnetic order is undecided, since the lowest states are too close to rank with confidence.", "The ground state's Fermi level lies about 0.2 eV below a gap of about 4.8 eV, with 1 hole between them for every 20 atoms. A functional without exact exchange, or a high symmetry, can spread out a carrier that the real crystal traps."]}, "run_times": {"this_property": ["r²SCAN single point with electric field gradients, 2 runs (20 atoms, spin-polarised): 2.0 min (1,152 k-points) and 2.5 min (8×8×8 k-mesh) on 16 vCPUs (Intel Xeon)."]}}